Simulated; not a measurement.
{"formula": "Cu2O", "space_group": "Pn-3m", "property": "a dopant's or impurity's charge states, levels and formation energy", "of": {"defect": "Ce on Cu's site"}, "series": ["Guests on Cu's site in Cu2O (Pn-3m)", "Ce on Cu's site in different crystals"], "results": {"r²SCAN": {"method": {"name": "r²SCAN supercell at one k-point, searched from several starting structures in PBEsol, corrected for its size, and set against HSE06's band edges", "program": "VASP 6.6.1 for the supercells and the alignment of the band edges, and our DFT code for the host's permittivities, gap in HSE06 and competing phases, with our own scripts for the search, the relaxations and the size correction", "known_error": "Levels of a 4f shell weren't checked against measurement. In r²SCAN, Eu's lay 1.1 and 2.9 eV nearer the valence band, in two crystals, than an empirical model of spectra puts them. Formation energies were checked only for 8 interstitial 3d metals in Si, and were 0.43 eV (16%) from measured ones on average, and mostly too low.", "formation_energies": "They are VASP's, all raised by 0.09 eV, which is our DFT code's difference from it on single points at a charge of +2, each with its own elements. That is because VASP's PAW files here are lighter."}, "values": {"host_band_gap_in_HSE06_eV": 2.03, "stable_charges": null, "transition_levels": [{"charges": "+3/+2", "above_valence_band_eV": 0.03, "below_conduction_band_eV": 2.0}, {"charges": "+2/+1", "above_valence_band_eV": null, "below_conduction_band_eV": null}], "formation_energy_with_fermi_level_at_valence_band_top_eV": {"+3": 2.73, "+2": 2.76, "+1": null}, "formation_energy_with_fermi_level_in_mid_gap_eV": 4.79, "growth_for_these_energies": {"favours_the_defect": "most", "chemical_potentials_from_elements_at_0_K_eV": {"Ce": -8.03, "Cu": 0.0}, "in_equilibrium_with": ["the phases into which the crystal would decompose, in its place", "elemental Cu", "solid CuO from the Materials Project", "solid CeO₂ from the Materials Project"]}, "unpaired_electrons": {"+3": 0, "+2": 1}}, "bader_charges": {"method": "Bader's partition of r²SCAN's density in our DFT code, on VASP's structures and spins, in units of e. They are usually much smaller than formal charges.", "by_the_cell's_charge": {"+3": {"guest": 2.09, "atom_that_it_replaces": 0.57, "nearest_neighbours": [{"element": "O", "count": 4, "mean_charge": -1.16, "in_the_perfect_crystal": -1.15}]}, "+2": {"guest": 1.94, "atom_that_it_replaces": 0.57, "nearest_neighbours": [{"element": "O", "count": 4, "mean_charge": -1.18, "in_the_perfect_crystal": -1.15}]}, "0": {"guest": 1.95, "atom_that_it_replaces": 0.57, "nearest_neighbours": [{"element": "O", "count": 4, "mean_charge": -1.19, "in_the_perfect_crystal": -1.15}]}}}, "second_code": {"method": "Our DFT code repeated the stable states in r²SCAN as single points on VASP's structures and spins, with its own PAW files and its own energies of the elements. It then searched each for a lower electronic state, with the spin free and the atoms held. The structures, the band edges, any change in a larger supercell and any hydrogen-like estimate are taken from the first calculation, so those aren't checked.", "levels_above_valence_band": {"(+3/+2)": {"VASP_eV": 0.03, "dft_eV": 0.0, "difference_as_percent_of_the_gap": -1.4}}, "formation_energy_from_the_elements_in_mid_gap": {"VASP_eV": -3.33, "dft_eV": -3.24, "difference_as_percent": 2.6}, "search_by_charge": {"+3": "It found no state more than 0.05 eV lower.", "+2": "It found no state more than 0.05 eV lower.", "0": "It found no state more than 0.05 eV lower."}}, "g0w0": {"method": "Our DFT code ran G₀W₀ from r²SCAN, without spin–orbit coupling, on the host's own cell, with a k-mesh of 4×4×4, and on the defect's closed shells, with the supercell's 54 sites and one k-point. A closed shell's quasiparticle gives the level with the atoms held, and our own code corrects that for the cell's size, taking its charge as a point. VASP's energy of the relaxation that follows is added where an electron leaves, and subtracted where one arrives. A level that takes several electrons at once is the mean of its steps. These levels weren't converged in the cell's size or checked against measurements, and a d or f level can depend strongly on the functional from which G₀W₀ starts.", "host's_gap_eV": 1.7, "levels": {"(+3/+2)": {"r²SCAN's_level_as_percent_of_HSE06's_gap": 1, "doubt": "Our DFT code warned of this quasiparticle, or it mixes several of r²SCAN's orbitals.", "G₀W₀'s_level_above_its_valence_band_eV": -0.36, "as_percent_of_its_gap": -21, "steps": [{"from_charge": 3, "to_charge": 2, "G₀W₀'s_level_with_the_atoms_held_eV": -0.25, "r²SCAN's_relaxation_energy_eV": 0.12}]}}}}, "HSE06": {"method": {"name": "HSE06 supercell at one k-point, with the atoms relaxed from where r²SCAN left them after a search in PBEsol, and corrected for its size", "program": "Our DFT code, after the semilocal runs in VASP 6.6.1, with our own scripts for the search, the relaxations and the size correction", "known_error": "Levels of a 4f shell weren't checked against measurement. In r²SCAN, Eu's lay 1.1 and 2.9 eV nearer the valence band, in two crystals, than an empirical model of spectra puts them."}, "values": {"host_band_gap_eV": 2.03, "stable_charges": [2, 1, 0], "further_charges_may_be_stable": true, "transition_levels": [{"charges": "+2/+1", "above_valence_band_eV": 1.28, "below_conduction_band_eV": 0.76}, {"charges": "+1/0", "above_valence_band_eV": 1.41, "below_conduction_band_eV": 0.62}], "capture_of_a_carrier": {"charge_before": 1, "captures": "hole", "zero_phonon_line_eV": 1.28, "relaxation_energy_eV": 0.17, "mean_phonon_energy_meV": 46, "huang_rhys_factor": null, "classical_barrier_to_nonradiative_capture_eV": 1.82, "emission_peak_if_radiative_eV": 1.11, "emission_width_at_300_K_eV": 0.25}}}, "DD-RSH-CAM": {"method": {"name": "DD-RSH-CAM supercell at one k-point, with the atoms relaxed from where r²SCAN left them after a search in PBEsol, and also from where the other hybrid did, and corrected for its size", "program": "Our DFT code, after the semilocal runs in VASP 6.6.1, with our own scripts for the search, the relaxations and the size correction", "known_error": "Levels of a 4f shell weren't checked against measurement. In r²SCAN, Eu's lay 1.1 and 2.9 eV nearer the valence band, in two crystals, than an empirical model of spectra puts them."}, "values": {"host_band_gap_eV": 2.34, "stable_charges": null, "transition_levels": [{"charges": "+2/+1", "above_valence_band_eV": null, "below_conduction_band_eV": null}, {"charges": "+1/0", "above_valence_band_eV": null, "below_conduction_band_eV": null}]}}}, "agreement": "This defect has no settled list of stable charges in r²SCAN or DD-RSH-CAM, so the functionals aren't compared on those, or on whether it has donor or acceptor levels. No level has a value in two of them. Levels that aren't settled in r²SCAN and DD-RSH-CAM are left out of this comparison, and may differ more. These results aren't independent: the hybrids start from r²SCAN's structures and spins, or from each other's, and try no other charge, and r²SCAN takes HSE06's band edges.", "formation_energy_from_the_elements_in_mid_gap": {"about": "The guest comes from its element at 0 K, and any atom that it replaces returns to its own, so no compound limits their chemical potentials. The Fermi level is in the middle of HSE06's gap, and each method has its own lowest charge there. The elements have r²SCAN's structures and magnetic orders in each method, but for weak moments and moves worth under 0.05 eV, and any change that r²SCAN found in a larger supercell is added in each. Unless it's noted otherwise, the r²SCAN and rev-vdW-DF2 values are VASP's, shifted by our DFT code's difference from it on single points in r²SCAN. The HSE06 value comes from the same code and supercells as its levels, with no dispersion forces. The rev-vdW-DF2 value comes from single points in VASP on r²SCAN's structures and spins, at each charge within 0.5 eV of the lowest in r²SCAN. HSE06's and rev-vdW-DF2's formation energies haven't been checked against measurements. HSE06's value rests on elemental Ce, and a hybrid is poorly suited to a metal with partly filled d bands.", "r²SCAN": {"program": "VASP, shifted towards our DFT code", "charge": 2, "energy_eV": -3.24}, "HSE06": {"program": "our DFT code", "charge": 2, "energy_eV": -3.07, "by_charge_with_fermi_level_at_valence_band_top_eV": {"+2": -5.1, "+1": -3.83, "0": -2.42}}, "rev-vdW-DF2": {"program": "VASP, shifted towards our DFT code", "charge": 2, "energy_eV": -2.57}, "agreement": {"on_the_sign": "they agree", "spread_eV": 0.67, "spread_as_percent_of_the_mean_size": 23}}, "explaining_quantities": {"about": "These are for the first supercell, and the charges that came out stable, except those whose energy is only an estimate. Each functional relaxes from the last one's structure, and stops once it's predicted to gain under 8 meV more (16 in r²SCAN, after its first step), so distances may be a few hundredths of an Å off its own minimum, or still the last one's. One k-point can split bonds that should be equal, by as much as 6% for a soft centre in a narrow gap, and so a splitting of that size doesn't show a real distortion. A guest's move off its site may be false too. Orbitals are Kohn–Sham ones at the supercell's one k-point, which misses the band edges, and count from that functional's own valence-band top with no correction for the cell's charge, so they aren't transition levels. The nearest atoms needn't all be bonded.", "host_band_edges_on_r²SCAN's_structure_with_the_mean_potentials_aligned": {"r²SCAN": {"valence_band_top_eV": 0.0, "conduction_band_bottom_eV": 0.79}, "HSE06": {"valence_band_top_eV": -0.82, "conduction_band_bottom_eV": 1.21}}, "host_static_permittivity_in_r²SCAN_principal_values": [9.2, 9.2, 9.2], "r²SCAN": {"moments_and_shares": "within VASP's atomic spheres", "nearest_atoms_of_the_replaced_atom_Å": {"O": [1.84, 1.84]}, "by_charge": {"+3": {"is_settled": false, "nearest_atoms_Å": {"O": [2.19, 2.19, 2.34, 2.4]}, "guest_off_its_site_Å": 0.94, "largest_move_of_a_host_atom_Å": 0.94, "the_cell's_moment_μB": 0, "highest_filled_orbital": {"eV": -0.24, "percent_on_the_guest": 1}, "lowest_empty_orbital": {"eV": 0.16, "percent_on_the_guest": 92}}, "+2": {"is_settled": false, "nearest_atoms_Å": {"O": [2.27, 2.27, 2.4, 2.45]}, "guest_off_its_site_Å": 0.92, "largest_move_of_a_host_atom_Å": 0.93, "the_cell's_moment_μB": 1, "moment_on_the_guest_μB": 0.96, "highest_filled_orbital": {"eV": 0.6, "percent_on_the_guest": 95}, "lowest_empty_orbital": {"eV": 0.9, "percent_on_the_guest": 4}}, "0": {"is_settled": false, "nearest_atoms_Å": {"O": [2.24, 2.27, 2.29, 2.36]}, "guest_off_its_site_Å": 1.05, "largest_move_of_a_host_atom_Å": 1.15, "the_cell's_moment_μB": 1, "moment_on_the_guest_μB": 0.82, "highest_filled_orbital": {"eV": 0.55, "percent_on_the_guest": 73}, "lowest_empty_orbital": {"eV": 0.82, "percent_on_the_guest": 2}}}}, "HSE06": {"moments_and_shares": "Hirshfeld's and Voronoi's, in our DFT code", "nearest_atoms_of_the_replaced_atom_Å": {"O": [1.84, 1.84]}, "by_charge": {"+2": {"nearest_atoms_Å": {"O": [2.26, 2.26, 2.42, 2.45]}, "guest_off_its_site_Å": 0.95, "largest_move_of_a_host_atom_Å": 0.89, "the_cell's_moment_μB": 1, "moment_on_the_guest_μB": 1.0, "highest_filled_orbital": {"eV": -0.19, "percent_on_the_guest": 0}, "lowest_empty_orbital": {"eV": 2.07, "percent_on_the_guest": 4}}, "+1": {"nearest_atoms_Å": {"O": [2.26, 2.26, 2.4, 2.4]}, "guest_off_its_site_Å": 0.91, "largest_move_of_a_host_atom_Å": 0.88, "the_cell's_moment_μB": 2, "moment_on_the_guest_μB": 1.03, "highest_filled_orbital": {"eV": 1.36, "percent_on_the_guest": 2}, "lowest_empty_orbital": {"eV": 2.14, "percent_on_the_guest": 4}}, "0": {"nearest_atoms_Å": {"O": [2.26, 2.27, 2.28, 2.47]}, "guest_off_its_site_Å": 0.85, "largest_move_of_a_host_atom_Å": 1.03, "the_cell's_moment_μB": 1, "moment_on_the_guest_μB": 1.0, "highest_filled_orbital": {"eV": 0.95, "percent_on_the_guest": 2}, "lowest_empty_orbital": {"eV": 2.25, "percent_on_the_guest": 3}}}}, "DD-RSH-CAM": {"moments_and_shares": "Hirshfeld's and Voronoi's, in our DFT code", "nearest_atoms_of_the_replaced_atom_Å": {"O": [1.84, 1.84]}, "by_charge": {"+2": {"is_settled": false, "nearest_atoms_Å": {"O": [2.23, 2.24, 2.43, 2.46]}, "guest_off_its_site_Å": 0.95, "largest_move_of_a_host_atom_Å": 0.9, "the_cell's_moment_μB": 1, "moment_on_the_guest_μB": 1.01, "highest_filled_orbital": {"eV": 0.68, "percent_on_the_guest": 0}, "lowest_empty_orbital": {"eV": 3.07, "percent_on_the_guest": 5}}, "0": {"is_settled": false, "nearest_atoms_Å": {"O": [2.25, 2.26, 2.28, 2.45]}, "guest_off_its_site_Å": 0.86, "largest_move_of_a_host_atom_Å": 1.01, "the_cell's_moment_μB": 1, "moment_on_the_guest_μB": 1.01, "highest_filled_orbital": {"eV": 1.31, "percent_on_the_guest": 2}, "lowest_empty_orbital": {"eV": 2.76, "percent_on_the_guest": 3}}}}}, "structure": {"host": {"relaxed_in": "r²SCAN", "relaxed_by": "our DFT code", "origin_choice": 2, "cell": {"a": 4.247}, "sites": [["Cu", "4b", 0, 0, 0], ["O", "2a", 0.25, 0.25, 0.25]], "starting_structure": "a measured one from the Crystallography Open Database"}, "defect_in_r²SCAN": {"supercell_vectors_Å": [[0.0, -4.247, -8.493], [-8.493, 0.0, 4.247], [-4.247, 8.493, 0.0]], "the_16_nearest_atoms_from_the_guest_by_charge_Å": {"+3, not settled": [["O", 1.78, 0.47, 1.19], ["O", -0.47, -1.74, -1.24], ["O", -0.37, 2.1, -0.97], ["O", -2.16, 0.33, 0.97], ["Cu", -2.14, 2.1, 0.0], ["Cu", -1.6, -0.69, 2.46], ["Cu", 0.9, 1.6, 2.4], ["Cu", -1.63, -0.87, -2.42], ["Cu", 0.74, 1.64, -2.46], ["Cu", -1.49, -2.87, -0.16], ["Cu", 2.91, 1.41, 0.07], ["Cu", 0.61, 3.37, 0.0], ["Cu", -3.45, -0.64, -0.01], ["Cu", 0.59, -2.7, 2.29], ["Cu", 0.76, -2.82, -2.1], ["Cu", 2.84, -0.72, -2.17]], "+2, not settled": [["O", -0.49, -1.79, -1.31], ["O", 1.84, 0.52, 1.23], ["O", -0.35, 2.16, -1.0], ["O", -2.21, 0.35, 0.99], ["Cu", -2.12, 2.13, 0.01], ["Cu", -1.62, -0.67, 2.46], ["Cu", 0.91, 1.64, 2.41], ["Cu", 0.76, 1.67, -2.46], ["Cu", -1.64, -0.87, -2.46], ["Cu", -1.51, -2.86, -0.19], ["Cu", 2.94, 1.46, 0.08], ["Cu", 0.61, 3.41, -0.02], ["Cu", -3.47, -0.61, -0.02], ["Cu", 0.59, -2.68, 2.3], ["Cu", 0.76, -2.83, -2.16], ["Cu", 2.83, -0.7, -2.18]], "0, not settled": [["O", 2.0, -0.72, -0.7], ["O", 0.4, 1.89, 1.19], ["O", -1.88, -0.59, -1.17], ["O", -0.05, -1.96, 1.31], ["Cu", 1.4, 0.94, 2.47], ["Cu", 1.66, -2.55, -0.11], ["Cu", -0.98, -1.75, -2.34], ["Cu", -1.25, -1.3, 2.52], ["Cu", 1.83, 1.11, -2.26], ["Cu", 1.45, 2.78, -0.17], ["Cu", -3.07, -1.44, -0.02], ["Cu", 3.27, 0.94, -0.42], ["Cu", -0.6, 2.41, -2.39], ["Cu", -0.79, -3.36, 0.19], ["Cu", -0.89, 2.83, 2.15], ["Cu", -2.93, 0.51, -2.21]]}}}, "notes": {"on all the methods": ["Charges from +3 to −1 were calculated, in a supercell of 54 atoms whose images lie 9.5 Å apart. There, at one mean-value k-point, away from Γ, VASP relaxed 62 defect structures with PBEsol, and then, with r²SCAN, the best at each charge that the defect held. A relaxation stops, often at its first step in the second functional, once it is predicted to gain under 4 meV more in the first or 8 meV in the second (16 after its first step), and that gain is counted. One that runs out of steps may have up to 50 meV left. The size correction (after Kumagai and Oba) uses a static permittivity of 9.2. Of the structures in PBEsol, 40 began from random distortions, at charges of +3, +2, 0 and −1, and 27 of these came to no usable end. Where PBEsol left other forms near the best there, the lowest few were relaxed in r²SCAN too. That stage found no clearly lower state that is counted.", "With r²SCAN, VASP also ran the states that are stable or nearly so in a larger supercell, of 120 atoms whose images lie 12.7 Å apart, but at a charge of 0, a carrier that was held in the first cell didn't stay localised there by our test, which can be too strict. So they all keep the first cell's energies, of which that state's is less sure than usual.", "Only the nearest neighbours are listed, so longer bonds may be left out.", "Every value leaves out spin–orbit coupling, which in r²SCAN narrows the host's gap by 0.09 eV (11%).", "The host was relaxed with its symmetry kept. On a coarser k-mesh that both codes took, VASP's gap with the supercell's PAW files differs from our DFT code's in HSE06 by +0.007 eV (+0.4%), and in DD-RSH-CAM by +0.018 eV (+0.8%).", "DD-RSH-CAM's share of exact exchange comes from the electronic permittivity in r²SCAN, and wasn't made self-consistent. Fitted to the screening in the random-phase approximation on r²SCAN's bands, its inverse range is 1.37 Å⁻¹.", "The search can still miss a lower structure. In 91 settled defects of a random sample, twelve further random starting structures at each charge that they held lowered the least energy at some Fermi level by over 0.1 eV in 11, in r²SCAN's first supercell. The median of those falls was 0.4 eV (17% of the gap), and the largest 1.9 eV. Counting unstable charges too, 27 of 424 states fell by over 0.1 eV. This record's values include no such further random structures.", "To scale any error here, 0.1 eV is 4.9% of this crystal's gap in HSE06. The tests and other runs of ours that the methods' notes cite mostly used earlier builds of the programs."], "on r²SCAN": ["Aligned by the mean electrostatic potential, HSE06's valence-band top lies 0.82 eV below r²SCAN's, and its conduction-band bottom 0.42 eV above r²SCAN's, whose gap is 0.79 eV with the supercell's settings. Unless it is said below, a deep level stays put while those edges move, so its depth changes by that edge's shift.", "The level (+2/+1) isn't given: a further electron may well be held like the one before it, but this method can't show how deeply. Whatever that state's energy, the charges +2 and 0 cross 1.29 eV above the valence-band top and 0.75 eV below the conduction-band bottom.", "At a charge of +3, it has 4 O at 2.19 to 2.40 Å, where Cu had 2 O at 1.84 Å, and lies 0.9 Å off the site, and one Cu atom has moved 0.9 Å away from the defect's site. At a charge of +2, with one unpaired electron and 95% of the atoms' spin on one Ce, it has 4 O at 2.27 to 2.45 Å, where Cu had 2 O at 1.84 Å, and lies 0.9 Å off the site, and one Cu atom has moved 0.9 Å away from the defect's site. At a charge of 0, with one unpaired electron and 80% of the atoms' spin on one Ce, it has 4 O at 2.24 to 2.36 Å, where Cu had 2 O at 1.84 Å, and lies 1.0 Å off the site, and one Cu atom has moved 1.1 Å away from the defect's site.", "These energies put the crystal 34 meV per atom above its competing phases of other formulas, so it is taken as level with them, which narrows the chemical potentials' range or fixes them.", "Where Ce has a partly filled d or f shell, its levels are less sure, since r²SCAN misplaces such a shell. Spin–orbit coupling is left out, though it is strong in the f shell of Ce. At a charge of −1 the search's last stage found a form 0.3 eV lower in PBEsol. It isn't counted, since it moved atoms too far out for this cell, may have distorted the crystal as a whole, or didn't settle in r²SCAN, so such a state isn't ruled out, and the energy and levels at that charge may be off by as much. That near the valence-band top, and at so high a charge, (+3/+2) may not lie in the gap at all, given the error of the correction for the cell's size.", "These further numbers aren't settled. By r²SCAN's own states, at +3, +2, +1, 0 and −1, (+2/+1) lies 0.45 eV inside the conduction band. A carrier in a wide orbital is counted from its band edge there, and moves with it from r²SCAN to HSE06. The energy of so spread an electron depends on the cell. At its one k-point, the perfect crystal's lowest empty level lies 0.35 eV above the conduction-band bottom.", "Whether a charge more negative than +1 is stable isn't known, since that turns on an energy that this method can't give.", "These numbers aren't settled, and are only for information. The charges that came out stable are +3, +2 and 0. With the Fermi level at the valence-band top, the formation energy came out at 4.54 eV or less at a charge of +1, 5.33 eV at 0 and 7.53 eV at −1. A bound isn't a run's energy, but that of the next charge with a weakly bound carrier added. Counted from the valence-band top, the runs put the level (+2/0) at 1.29 eV.", "O₂ is taken as no richer than at 1000 K and 1 bar, and all else is at 0 K.", "The supercell's shape and volume were held, and the strain around this Ce reaches its images, so the formation energies may be too high or too low.", "The size correction reaches 2.5 eV, so the energy at a charge of +3 is less sure. The level (+3/+2) lies inside r²SCAN's own valence band, and would leave the gap if it moved with that edge to HSE06's.", "The chemical potentials rest on energies at 0 K in r²SCAN, by our DFT code, of the elements, the host and any competing phases, each relaxed within its symmetry and searched for lower magnetic states in small cells. Those phases were picked from lists of known and predicted crystals by earlier calculations and learned potentials' estimates, so one may have been missed. Unmeasured cells that seem to be only the host with a little of the guest weren't counted."], "on HSE06": ["Our DFT code then relaxed the perfect cell and five of the defect's structures in HSE06, on the same lattice. The perfect cell's atoms moved by up to 0.01 Å, which gained 0.01 eV, and the defect's structures were given the same moves beforehand. The valence-band top is the perfect cell's highest level, moved by HSE06's step from its k-point to the true top, and the gap of 2.0 eV is HSE06's by our DFT code.", "This hybrid lacks a form that a semilocal search found. At a charge of −1 a lower form was found that couldn't be counted, so its energy and levels aren't settled.", "At each structure's end our DFT code searched for a lower electronic state, with the net spin free. The atoms were held in that search, so it can miss a state that is lower only once they have moved. At a charge of +1 the state that counts is that search's, with two unpaired electrons, and lies 1.03 eV below the state with no net spin from which the search began, which is part of its gain on relaxing.", "As the Fermi level rises through the gap, the defect's charge goes from +2 to +1, then 0. (+2/+1) lies 1.28 eV above the valence-band top and 0.76 eV below the conduction-band bottom. (+1/0) lies 1.41 eV above the valence-band top and 0.62 eV below the conduction-band bottom. No negative state was found to be stable in the gap (though the crossing (0/−1) lies only 0.07 eV inside the conduction band).", "Counting from the valence-band top, the study from r²SCAN's energies, in the same gap, has (+3/+2) at 0.03 eV; (+2/0) unsettled at 1.29 eV. Not all of that study's levels are settled.", "At a charge of +2, with one unpaired electron and 98% of the atoms' spin on one Ce, it has 4 O at 2.26 to 2.45 Å, where Cu had 2 O at 1.84 Å, and lies 1.0 Å off the site, and one Cu atom has moved 0.9 Å away from the defect's site. At a charge of +1, with two unpaired electrons and 50% of the atoms' spin on one Ce, it has 4 O at 2.26 to 2.40 Å, where Cu had 2 O at 1.84 Å, and lies 0.9 Å off the site, and one Cu atom has moved 0.9 Å away from the defect's site. At a charge of 0, with one unpaired electron and 97% of the atoms' spin on one Ce, it has 4 O at 2.26 to 2.47 Å, where Cu had 2 O at 1.84 Å, and lies 0.8 Å off the site, and 2 Cu atoms have moved 0.8 to 1.0 Å away from the defect's site.", "The defect's own relaxation in HSE06 gained 0.16 eV at +3, 0.09 eV at +2, 1.23 eV at +1, 0.60 eV at 0 and 0.16 eV at −1.", "At a charge of +1 the defect can capture a hole from the valence-band top, which frees 1.28 eV. The atoms then move, by 3.3 amu^½ Å in mass-weighted distance, and give 0.17 eV to phonons, so the emission peaks at 1.11 eV. Of that relaxation, 0.03 eV is the correction for the cell's size, mostly for the ions' polarisation beyond it. The motion and its forces are only those within the cell. By the forces that set off that motion, the phonons' mean energy is 46 meV. That makes the band 0.21 eV wide at half its height in the cold, and 0.25 eV at 300 K. The two states' parabolas cross 1.8 eV up, which is the classical barrier to capture without light. Any error in HSE06's gap passes into these energies. Stiff modes rule the phonons' mean energy, and far softer ones the atoms' motion, so that Huang–Rhys factor can't be trusted. This isn't the light of a transition within Ce's own d or f shells, which wasn't calculated. This hybrid's light, as it's calculated here, wasn't checked against measurement.", "Where Ce has a partly filled d or f shell, its levels are less sure, since its starting structures and spins come from semilocal functionals, and a hybrid too can misplace such a shell. Spin–orbit coupling is left out, though it is strong in the f shell of Ce. At a charge of −1 the search's last stage found a form 0.3 eV lower in PBEsol. It isn't counted, since it moved atoms too far out for this cell, may have distorted the crystal as a whole, or didn't settle in r²SCAN, so such a state isn't ruled out, and the energy and levels at that charge may be off by as much.", "The charge +1 is stable by only 0.06 eV, which is within this method's error, so it may not be stable at all."], "on DD-RSH-CAM": ["Our DFT code then relaxed the perfect cell and seven of the defect's structures in DD-RSH-CAM, on the same lattice. The perfect cell's atoms moved by up to 0.01 Å, which gained 0.01 eV, and the defect's structures were given the same moves beforehand. The valence-band top is the perfect cell's highest level, moved by DD-RSH-CAM's step from its k-point to the true top, and the gap of 2.3 eV is DD-RSH-CAM's by our DFT code. DD-RSH-CAM's share of exact exchange falls from 100% at short range to 12% at long range, which is the inverse of the crystal's electronic permittivity, and is half way between at 0.3 Å. In our tests DD-RSH-CAM gives Cu₂O its measured gap, but makes those of CuCl, CuBr and CuI 0.5 to 0.8 eV too wide.", "This hybrid lacks a form that a semilocal search found. At a charge of −1 a lower form was found that couldn't be counted, so its energy and levels aren't settled.", "At each structure's end our DFT code searched for a lower electronic state, with the net spin held, since that search didn't finish in the perfect cell. The atoms were held in that search, so it can miss a state that is lower only once they have moved. For the states that count it found none more than 0.03 eV lower.", "At a charge of +1 the defect was also relaxed from the structure and spin that it has in HSE06, which gave no clearly lower state that it holds tightly. At a charge of 0 the defect was also relaxed from the structure and spin that it has in HSE06, which gave the state that counts, whose gain on relaxing is from there.", "As the Fermi level rises through the gap, the defect's charge seems to go from +2 to +1, then 0. (+2/+1) isn't settled: at a charge of +1, a further electron may well be held like the one before it, but this method can't show by how much. Whatever that state's energy, the charges +2 and 0 cross 2.16 eV above the valence-band top and 0.18 eV below the conduction-band bottom. (+1/0) isn't settled: at a charge of +1, a further electron may well be held like the one before it, but this method can't show by how much. The charge of 0 may not be stable at all, since the state at a charge of +1 may lie lower. No negative state was found to be stable in the gap (though −1 misses by under 0.01 eV).", "Counting from the valence-band top, the study from r²SCAN's energies, in HSE06's gap of 2.0 eV, has (+3/+2) at 0.03 eV; (+2/0) unsettled at 1.29 eV. That puts (+3/+2) 2.00 eV below HSE06's conduction-band bottom. Not all of that study's levels are settled.", "At a charge of +2, with one unpaired electron, it has 4 O at 2.23 to 2.46 Å, where Cu had 2 O at 1.84 Å, and lies 1.0 Å off the site, and one Cu atom has moved 0.9 Å away from the defect's site. At a charge of 0, with one unpaired electron and 31% of the atoms' spin on one Ce, it has 4 O at 2.25 to 2.45 Å, where Cu had 2 O at 1.84 Å, and lies 0.9 Å off the site, and 2 Cu atoms have moved 0.8 to 1.0 Å away from the defect's site.", "The defect's own relaxation in DD-RSH-CAM gained 0.42 eV at +3, 0.17 eV at +2, 0.43 eV at +1, 0.07 eV at 0 and 0.45 eV at −1.", "Where Ce has a partly filled d or f shell, its levels are less sure, since its starting structures and spins come from semilocal functionals, and a hybrid too can misplace such a shell. Spin–orbit coupling is left out, though it is strong in the f shell of Ce. At a charge of −1 the search's last stage found a form 0.3 eV lower in PBEsol. It isn't counted, since it moved atoms too far out for this cell, may have distorted the crystal as a whole, or didn't settle in r²SCAN, so such a state isn't ruled out, and the energy and levels at that charge may be off by as much.", "These further numbers aren't settled. By DD-RSH-CAM's own states, at +3, +2, +1, 0 and −1, (+2/+1) lies 1.47 eV inside the conduction band."]}, "run_times": ["HSE06 single point, with a search for lower states, in our DFT code, 2 runs (54 atoms): 329 to 923 s each on 8 vCPUs (AMD EPYC).", "HSE06 relaxation, with a search for lower states, in our DFT code, 7 runs (54 atoms): 165 to 4,200 s each on 8 vCPUs (AMD EPYC).", "HSE06 band edges of the host in our DFT code (6 atoms): 7 s on 16 vCPUs (AMD EPYC).", "DD-RSH-CAM single point, with a search for lower states, in our DFT code (54 atoms): 2,139 s on 8 vCPUs (AMD EPYC).", "DD-RSH-CAM relaxation, with a search for lower states, in our DFT code, 9 runs (54 atoms): 234 to 13,959 s each on 8 vCPUs (AMD EPYC, Intel Xeon).", "DD-RSH-CAM band edges of the host in our DFT code (6 atoms): 8 s on 16 vCPUs (AMD EPYC).", "HSE06 single point of a reference in our DFT code, 2 runs (1 atoms): 25 to 38 s each on 8 vCPUs (AMD EPYC).", "r²SCAN single point, with a search for lower states, in our DFT code, 4 runs (54 atoms): 83 to 134 s each on 8 vCPUs (AMD EPYC, Intel Xeon).", "r²SCAN single point of a reference in our DFT code, 2 runs (1 atoms): 3 to 4 s each on 8 vCPUs (AMD EPYC).", "G₀W₀ of the host in our DFT code (6 atoms): 28 s on 16 vCPUs (Intel Xeon).", "G₀W₀ of a doped supercell in our DFT code (54 atoms): 64 s on 16 vCPUs (Intel Xeon)."]}